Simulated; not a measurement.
{"series": "Permittivity and gap: rutile TiO₂ with 2 M for Ti and 4 Sb for Ti in 12 formula units, in the lowest arrangement found, stress-free", "what_changes": "M", "about": "These values are gathered from the members' own records, and the series may have further members that aren't given here. A pair of members is compared in the methods that have both. The methods disagree on it if two put it in opposite orders, each by more than any stated margin, and it's otherwise too close to tell if one is within that margin. Signs are counted likewise. A percentage is null where the mean size is within the margin. Agreement between methods doesn't show that they're right.", "quantities": [{"quantity": "1000 over the mean static permittivity", "methods_and_checks": ["DFT in VASP at 0 K, in small ordered cells, from structures that the learned potential PET-MAD proposed. Each functional has its own relaxations. A ferroelectric cell's permittivity is that of one frozen domain. So a dopant or strain that makes it more polar can lower it here, and yet raise it at room temperature, by bringing the Curie point nearer. No such permittivity has a check against measurements. Of the checks against measurements that bear on such cells, r²SCAN+rVV10 passed 1 and missed 3, as the members' records say. It missed the check of changes with doping and alloying. A doped cell is one arrangement in one shape of cell, either of which can decide the sign of a change. Undoped rutile TiO₂ is much too soft here. Its permittivity in r²SCAN+rVV10 is about 270 along a and 440 along c, against a measured 90 and 167 at room temperature, and 115 and 251 at 4 K (Samara and Peercy). So it probably turns polar too readily with strain or dopants. In PBEsol even the stress-free crystal distorts, by its vibration at (½, ½, ¼), which the real one doesn't."], "members": [{"member": "Mg", "note": "As the cell repeats, its added Sb and Mg atoms form endless sheets of sites under 4.7 Å apart.", "r²SCAN+rVV10": 34.5, "PBEsol": 27.2, "LDA": 34.5}, {"member": "Zn", "note": "As the cell repeats, its added Sb and Zn atoms form an endless network of sites under 4.7 Å apart.", "r²SCAN+rVV10": 35.6, "PBEsol": 32.1, "LDA": 36.4}], "agreement": {"margin": 0.5, "all methods": {"on_each_member's_sign": {"agree": 2, "disagree": 0}, "on_each_pair's_order": {"agree": 1, "disagree": 0}}, "PBEsol against r²SCAN+rVV10": {"on_each_member's_sign": {"agree": 2, "disagree": 0}, "on_each_pair's_order": {"agree": 1, "disagree": 0}, "mean_difference": -5.4, "mean_absolute_difference_as_percent_of_the_mean_size": 15.4, "mean_absolute_difference_in_changes_between_members_as_percent_of_their_mean_size": 345.5}, "LDA against r²SCAN+rVV10": {"on_each_member's_sign": {"agree": 2, "disagree": 0}, "on_each_pair's_order": {"agree": 1, "disagree": 0}, "mean_difference": 0.4, "mean_absolute_difference_as_percent_of_the_mean_size": 1.1, "mean_absolute_difference_in_changes_between_members_as_percent_of_their_mean_size": 72.7}}}, {"quantity": "the permittivity between fields of ±1 MV/cm along the most polarisable axis", "methods_and_checks": ["DFT in VASP at 0 K, in small ordered cells, from structures that the learned potential PET-MAD proposed. Each functional has its own relaxations. Of the checks against measurements that bear on such cells, r²SCAN+rVV10 passed none and missed 1, as the members' records say. A doped cell is one arrangement in one shape of cell, either of which can decide the sign of a change."], "members": [{"member": "Mg", "note": "As the cell repeats, its added Sb and Mg atoms form endless sheets of sites under 4.7 Å apart.", "r²SCAN+rVV10": 32.8, "PBEsol": 41.6, "LDA": 32.6}, {"member": "Zn", "note": "As the cell repeats, its added Sb and Zn atoms form an endless network of sites under 4.7 Å apart.", "r²SCAN+rVV10": 38.7, "PBEsol": 43.9, "LDA": 36.9}], "agreement": {"margin": 1.1, "all methods": {"on_each_member's_sign": {"agree": 2, "disagree": 0}, "on_each_pair's_order": {"agree": 1, "disagree": 0}}, "PBEsol against r²SCAN+rVV10": {"on_each_member's_sign": {"agree": 2, "disagree": 0}, "on_each_pair's_order": {"agree": 1, "disagree": 0}, "mean_difference": 7.0, "mean_absolute_difference_as_percent_of_the_mean_size": 19.6, "mean_absolute_difference_in_changes_between_members_as_percent_of_their_mean_size": 61.0}, "LDA against r²SCAN+rVV10": {"on_each_member's_sign": {"agree": 2, "disagree": 0}, "on_each_pair's_order": {"agree": 1, "disagree": 0}, "mean_difference": -1.0, "mean_absolute_difference_as_percent_of_the_mean_size": 2.8, "mean_absolute_difference_in_changes_between_members_as_percent_of_their_mean_size": 27.1}}}, {"quantity": "the gap, in eV", "methods_and_checks": ["DFT in VASP at 0 K, in small ordered cells, from structures that the learned potential PET-MAD proposed. Each functional has its own relaxations, but for the hybrids and any G₀W₀, which are on the r²SCAN+rVV10 structures. Of the checks against measurements that bear on such cells, HSE06 passed 1 and missed none, as the members' records say. A doped cell is one arrangement in one shape of cell, either of which can decide the sign of a change."], "members": [{"member": "Mg", "note": "As the cell repeats, its added Sb and Mg atoms form endless sheets of sites under 4.7 Å apart.", "r²SCAN+rVV10": 2.5, "PBEsol": 2.0, "LDA": 1.99, "HSE06": 3.79, "dielectric-dependent hybrid": 3.88}, {"member": "Zn", "note": "As the cell repeats, its added Sb and Zn atoms form an endless network of sites under 4.7 Å apart.", "r²SCAN+rVV10": 2.15, "PBEsol": 1.61, "LDA": 1.66, "HSE06": 3.34, "dielectric-dependent hybrid": 3.34}], "agreement": {"margin": 0.02, "all methods": {"on_each_member's_sign": {"agree": 2, "disagree": 0}, "on_each_pair's_order": {"agree": 1, "disagree": 0}}, "PBEsol against r²SCAN+rVV10": {"on_each_member's_sign": {"agree": 2, "disagree": 0}, "on_each_pair's_order": {"agree": 1, "disagree": 0}, "mean_difference": -0.52, "mean_absolute_difference_as_percent_of_the_mean_size": 22.4, "mean_absolute_difference_in_changes_between_members_as_percent_of_their_mean_size": 11.4}, "LDA against r²SCAN+rVV10": {"on_each_member's_sign": {"agree": 2, "disagree": 0}, "on_each_pair's_order": {"agree": 1, "disagree": 0}, "mean_difference": -0.5, "mean_absolute_difference_as_percent_of_the_mean_size": 21.5, "mean_absolute_difference_in_changes_between_members_as_percent_of_their_mean_size": 5.7}, "HSE06 against r²SCAN+rVV10": {"on_each_member's_sign": {"agree": 2, "disagree": 0}, "on_each_pair's_order": {"agree": 1, "disagree": 0}, "mean_difference": 1.24, "mean_absolute_difference_as_percent_of_the_mean_size": 53.3, "mean_absolute_difference_in_changes_between_members_as_percent_of_their_mean_size": 28.6}, "dielectric-dependent hybrid against r²SCAN+rVV10": {"on_each_member's_sign": {"agree": 2, "disagree": 0}, "on_each_pair's_order": {"agree": 1, "disagree": 0}, "mean_difference": 1.28, "mean_absolute_difference_as_percent_of_the_mean_size": 55.3, "mean_absolute_difference_in_changes_between_members_as_percent_of_their_mean_size": 54.3}}}]}